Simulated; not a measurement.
{"formula": "Ba8Bi4Zr3O24", "space_group": "I4/mmm", "property": "refractive index and optical absorption", "method": {"name": "r²SCAN by independent particles, moved to HSE06's gap, without excitons, local fields, phonons or spin–orbit coupling", "program": "dft", "known_error": "In our tests on 54 crystals with direct gaps over 1.2 eV, it missed the refractive index measured below the gap by 3% on average, while Abbe numbers were about a quarter too high, and absorption near the edge was often only half the measured."}, "notes": ["If p, d or f levels of Bi form a band edge, spin–orbit coupling mixes them, which can brighten a weak or forbidden transition, though not one that parity forbids, and can shrink the spread between polarisations.", "The onsets share the error of HSE06's gap. In our tests on 150 semiconductors to which it gave 1 to 4 eV, HSE06 missed the measured gap by 0.3 eV on average, and was up to about 1 eV too narrow in ionic ones.", "Coordinates of k are in the reciprocal axes of the conventional cell.", "The remaining notes are on the crystal's structure and ground state.", "The gap in r²SCAN is typically 20 to 30% too narrow, by our tests."], "structure": {"cell": {"a": 8.45, "c": 16.993}, "sites": [["Ba", "16m", 0.2346, 0.2346, 0.3813], ["Bi", "4c", 0, 0.5, 0], ["Bi", "4e", 0, 0, 0.244], ["Zr", "2a", 0, 0, 0], ["Zr", "4d", 0, 0.5, 0.25], ["O", "4e", 0, 0, 0.123], ["O", "4e", 0, 0, 0.3628], ["O", "8g", 0, 0.5, 0.1272], ["O", "8i", 0.2457, 0, 0], ["O", "8j", 0.2363, 0.5, 0], ["O", "16n", 0, 0.2524, 0.2459]], "relaxed_in": "r²SCAN", "starting_structure": "a guess, made by putting other elements into another crystal's structure, and relaxing or resizing it with learned potentials"}, "values": {"refractive_index_at_long_wavelengths": 2.06, "electronic_permittivity": 4.22, "refractive_index_at_589_nm": 2.11, "birefringence_at_long_wavelengths": 0.005, "birefringence_at_589_nm": 0.006, "abbe_number": 26, "onset_of_direct_absorption_at_1_per_μm_eV": 3.98, "onset_above_band_gap_eV": 0.77, "onset_of_direct_absorption_at_10_per_μm_eV": 4.39, "direct_absorption_at_589_nm_per_μm": 0, "efficiency_of_an_ideal_solar_cell_0.5_μm_thick_by_direct_absorption_percent": 0.2}, "ground_state": {"method": "r²SCAN", "program": "dft", "energy_above_hull_meV_per_atom": 0, "magnetic_order": "none"}, "notes_on_the_results": {"notes": ["Every transition is moved up by 1.07 eV, which makes the least direct gap 3.30 eV, as in HSE06. The band gap in HSE06 is 3.21 eV, and without phonons nothing is absorbed between the two. The calculated cell is nearly 4 copies of a smaller one, whose bands it folds together, so the least direct gap here may be an indirect gap of that smaller cell.", "The transition across r²SCAN's least direct gap, at the zone-boundary point k = (0, 0, 1) in this cell's folded zone, is forbidden or nearly so: its Kane energy 2|p|²/m is under 0.01 eV. The first transition at that point whose mean Kane energy is 1 eV or more lies 1.31 eV higher.", "Direct absorption that is under 1 per μm, but can still matter in a thick piece, begins at the least direct gap of 3.30 eV.", "Some polarisation reaches 1 per μm at 3.89 eV, and at 4.00 eV all of them do, a spread of 0.11 eV. By axis, it is first reached at 3.89 eV across c and 4.00 eV along c. In between, the strongest absorption falls back to 1.0 per μm, at 3.96 eV.", "Up to 10 eV, the mean ε₂, smoothed by 0.1 eV, has peaks of 3.7 at 5.0 eV and 6.7 at 7.5 eV."]}, "run_times": {"this_property": ["HSE06 single point with band energies (39 atoms, 16 k-points, bands at 4 k-points): 53 s on 16 vCPUs (AMD EPYC).", "r²SCAN single point with independent-particle optics (39 atoms, 32 k-points, 340 bands, k·p interpolation between the k-points): 3.3 min on 4 vCPUs (AMD EPYC).", "r²SCAN single point with independent-particle optics (39 atoms, 32 k-points, 1 k-point for the optics, 112 empty bands): 78 s on 4 vCPUs (AMD EPYC).", "Together these used 33 vCPU-minutes."]}}